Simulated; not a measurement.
{"formula": "ScMg2Pd2Zn", "space_group": "Pmc2_1", "property": "electric field gradients and quadrupole couplings", "method": {"name": "r²SCAN", "program": "our DFT code", "known_error": "In our tests on 74 crystals, 83 quadrupole couplings of various elements lay typically 10% from the measured ones, and within 25% four times in five, though small ones can be far off."}, "notes": ["The gradients are for atoms at rest. Vzz is the tensor's principal value of largest size. A coupling is the size of eQVzz/h, for the isotope's tabulated quadrupole moment Q (Stone, IAEA, INDC(NDS)-0833, 2021). A site's number counts its element's sites in the structure's order."], "caution": "Some of these results are doubtful; see the notes after them.", "values": {"sites": {"Sc": {"Vzz_1e21_V_per_m2": 1.34, "asymmetry": 0.74, "Vzz_axis": "at 88° to its shortest bond (to Pd)", "isotope": "45Sc", "quadrupole_coupling_size_MHz": 7.1, "highest_NQR_line_MHz": 1.43}, "Mg1": {"Vzz_1e21_V_per_m2": -0.99, "asymmetry": 0.54, "isotope": "25Mg", "quadrupole_coupling_size_MHz": 4.76, "highest_NQR_line_MHz": 1.36}, "Mg2": {"Vzz_1e21_V_per_m2": 0.76, "asymmetry": 0.87, "isotope": "25Mg", "quadrupole_coupling_size_MHz": 3.65, "highest_NQR_line_MHz": 0.986}, "Pd1": {"Vzz_1e21_V_per_m2": 4.63, "asymmetry": 0.37, "isotope": "105Pd", "quadrupole_coupling_size_MHz": 73.9, "highest_NQR_line_MHz": 21.6}, "Pd2": {"Vzz_1e21_V_per_m2": -7.12, "asymmetry": 0.09, "isotope": "105Pd", "quadrupole_coupling_size_MHz": 114, "highest_NQR_line_MHz": 34.0}, "Zn": {"Vzz_1e21_V_per_m2": 2.73, "asymmetry": 0.92, "isotope": "67Zn", "quadrupole_coupling_size_MHz": 8.04, "highest_NQR_line_MHz": 2.15}}}, "structure": {"cell": {"a": 3.877, "b": 8.238, "c": 6.685}, "sites": [["Sc", "2a", 0, 0.0828, 0], ["Mg", "2a", 0, 0.311, 0.408], ["Mg", "2b", 0.5, 0.4232, 0.0828], ["Pd", "2a", 0, 0.3783, 0.7957], ["Pd", "2b", 0.5, 0.1061, 0.2959], ["Zn", "2b", 0.5, 0.1915, 0.6815]], "relaxed_in": "r²SCAN", "starting_structure": "a calculated one from the Alexandria database"}, "ground_state": {"method": "r²SCAN", "program": "our DFT code", "energy_above_hull_meV_per_atom": 42, "magnetic_order": "none"}, "notes_on_the_results": {"notes": ["The gradient at Pd1 and Pd2 is what is left of large parts that cancel. In our repeats of gradients over 0.3 × 10²¹ V/m² that passed our other checks, our DFT code's and VASP's sizes differed by over a quarter at 3 of 36 sites of Pd and 12 of 55 of Pt.", "At Mg1, Mg2, Pd1, Pd2 and Zn, a coarser mesh of k-points may change the gradient by up to a quarter, or by 0.04 × 10²¹ V/m² where it is small.", "Where the asymmetry is near 1, Vzz's sign and axis say little."]}, "run_times": {"this_property": ["Our DFT code, r²SCAN single point with electric field gradients, 2 runs (12 atoms): 28 s (420 k-points) and 42 s (840 k-points) on 16 vCPUs (Intel Xeon)."]}}